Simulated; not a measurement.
{"formula": "SnNbF7", "space_group": "P2_1/m", "property": "electric field gradients and quadrupole couplings", "method": {"name": "r²SCAN+rVV10", "program": "dft", "known_error": "In our tests on 74 crystals, 83 quadrupole couplings of various elements lay typically 10% from the measured ones, and within 25% four times in five, though small ones can be far off."}, "notes": ["The gradients are for atoms at rest. Vzz is the tensor's principal value of largest size. A coupling is the size of eQVzz/h, for the isotope's tabulated quadrupole moment Q (Stone, IAEA, INDC(NDS)-0833, 2021). A site's number counts its element's sites in the structure's order.", "Spin–orbit coupling is left out, which can move the gradients at and beside Sn. In our tests it moved some heavy elements' by next to nothing, and Bi's in Bi₂Se₃ by over half.", "The remaining notes are on the crystal's structure and ground state.", "The gap of a halide in r²SCAN+rVV10 is typically 25 to 35% too narrow, by our tests."], "structure": {"cell": {"a": 4.877, "b": 7.264, "c": 6.731, "beta": 93.69}, "sites": [["Sn", "2e", 0.0503, 0.25, 0.1698], ["Nb", "2e", 0.5428, 0.25, 0.7015], ["F", "2e", 0.3773, 0.25, 0.4175], ["F", "2e", 0.404, 0.25, 0.9849], ["F", "2e", 0.8494, 0.25, 0.5447], ["F", "4f", 0.2014, 0.571, 0.1486], ["F", "4f", 0.3193, 0.0399, 0.6942]], "relaxed_in": "r²SCAN+rVV10", "starting_structure": "a guess, made by putting other elements into another crystal's structure, and relaxing or resizing it with learned potentials"}, "values": {"sites": {"Sn": {"Vzz_1e21_V_per_m2": -9.4, "asymmetry": 0.45}, "Nb": {"Vzz_1e21_V_per_m2": 5.61, "asymmetry": 0.73, "Vzz_axis": "at 85° to its shortest bond (to F)", "isotope": "93Nb", "quadrupole_coupling_size_MHz": 43.4, "highest_NQR_line_MHz": 6.91}, "F1": {"Vzz_1e21_V_per_m2": 13.1, "asymmetry": 0.08}, "F2": {"Vzz_1e21_V_per_m2": 12.2, "asymmetry": 0.37}, "F3": {"Vzz_1e21_V_per_m2": 9.1, "asymmetry": 0.44}, "F4": {"Vzz_1e21_V_per_m2": 9.24, "asymmetry": 0.74}, "F5": {"Vzz_1e21_V_per_m2": 7.89, "asymmetry": 0.51}}}, "ground_state": {"method": "r²SCAN+rVV10", "program": "dft", "energy_above_hull_meV_per_atom": 0, "magnetic_order": "none"}, "notes_on_the_results": {"notes": ["By Löwdin's projections, Nb's d orbitals hold 2.65 electrons, and dxy + dx²−y² − (dxz + dyz)/2 − dz² is +0.05, with z along the axis of Vzz. These counts move charge from anions to cations, so they compare only between sites with like neighbours, and to about 0.03 electron. A positive imbalance makes Vzz more positive, but uneven p orbitals, which aren't counted, often outweigh it."]}, "run_times": {"this_property": ["r²SCAN+rVV10 single point with electric field gradients (18 atoms, 168 k-points): 10 s on 16 vCPUs (AMD EPYC).", "r²SCAN+rVV10 single point (18 atoms, 168 k-points): 14 s on 16 vCPUs (AMD EPYC).", "Together these used 6.4 vCPU-minutes."]}}